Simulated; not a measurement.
{"formula": "HoAgSe2", "space_group": "P2_12_12_1", "property": "relaxed structure and formation energy", "method": {"name": "r²SCAN", "program": "our DFT code", "known_error": "On compounds of trivalent lanthanides with 4f in the core in our tests, it missed measured volumes by 1.5% and five formation enthalpies by 0.1 eV per atom on average. Its competing phases and elements may have used any of our builds. Put on one zero, their energies agreed within 0.13 meV per atom in nine of ten, but about one magnetic run in fifty ended in another state."}, "notes": ["A learned potential took the relaxation's first steps, and DFT finished it. No distortion of lower symmetry was looked for, except any that an order of spins or orbitals brings, so the crystal may be unstable against one.", "The hull is built from a list of measured and predicted phases of these elements, in the same method. Most of those were relaxed by a learned potential and then loosely by DFT, which in a few left the potential's cell as it was.", "A label such as Se1 counts that element's sites, in the structure's order.", "A real form can lie above another if it is made at high pressure or temperature. DFT can also misrank two forms, as r²SCAN puts rutile above anatase, and hcp Co above bcc.", "Ho is calculated as trivalent, with its 4f electrons held in the core, so their moment and levels are left out. Its PAW file is pslibrary's, regenerated with an added f projector that was set by agreement with VASP.", "Holding 4f in the core leaves false steps in formation energy from one lanthanide to the next. The energy above the hull mostly cancels these steps. A frozen 4f shell overstates the lanthanides' contraction. In our r²SCAN tests against measured cells, insulators' volumes were typically 2% too large with Pr or Nd and 1 to 2% too small with Dy to Tm, against 0.5% too large with Y, La or Lu.", "r²SCAN puts Cu's and Ag's filled d levels too high, so such a compound's gap is typically 0.6 to 1.1 eV too narrow, and can close."], "values": {"formation_energy_eV_per_atom": -1.424, "energy_above_hull_meV_per_atom": 8, "band_gap_eV": 1.58, "gap_is_direct": true, "least_direct_gap_eV": 1.58, "density_g_per_cm3": 7.28, "volume_Å3_per_atom": 24.55, "magnetic_order_without_4f_moments": "none", "dimensions_of_bonding": 3, "is_polar": false, "nearest_neighbours_Å": {"Ag–Se": 2.71, "Ho–Se": 2.84}, "neighbours": {"Ag": "4 Se (2 at 2.71, 1 at 2.73 and 1 at 2.74 Å) [AgSe₄, with angles of 98 to 135°]", "Ho": "6 Se at 2.84 to 2.87 Å [HoSe₆ octahedron, angles 85 to 95°]", "Se1": "2 Ag at 2.71 Å and 3 Ho (1 at 2.84 and 2 at 2.86 Å)", "Se2": "2 Ag at 2.73 and 2.74 Å and 3 Ho (1 at 2.84, 1 at 2.85 and 1 at 2.87 Å)"}, "shortest_distances_of_other_pairs_Å": {"Ag–Ho": 3.52}, "lowest_mixture_of_other_formulas": [{"formula": "Ho2Se3", "space_group": "Fddd", "share_of_atoms": 0.625, "formation_energy_eV_per_atom": -2.196, "structure_is_from": "the Materials Project"}, {"formula": "Ag2Se", "space_group": "P2_12_12_1", "share_of_atoms": 0.375, "formation_energy_eV_per_atom": -0.132, "structure_is_from": "the Materials Project"}], "energy_above_that_mixture_meV_per_atom": -1}, "measured": ["Measured: density 7.17 g/cm³ (orthorhombic, AgErSe2 type, X-ray)."], "structure": {"cell": {"a": 4.21, "b": 6.806, "c": 13.708}, "sites": [["Ag", "4a", 0.0084, 0.2068, 0.1254], ["Ho", "4a", 0.2267, 0.7071, 0.1279], ["Se", "4a", 0.2272, 0.5879, 0.774], ["Se", "4a", 0.2324, 0.9886, 0.9735]], "relaxed_in": "r²SCAN", "before_relaxation": {"source": "a calculated one from the Materials Project", "space_group": "P2_12_12_1", "cell": {"a": 4.212, "b": 6.806, "c": 13.709}, "sites": [["Ag", "4a", 0.0057, 0.2077, 0.1256], ["Ho", "4a", 0.2257, 0.7069, 0.1278], ["Se", "4a", 0.2266, 0.5878, 0.7741], ["Se", "4a", 0.2312, 0.989, 0.9736]]}}, "notes_on_the_results": {"notes": ["Through its 4 Se, Ag shares edges with 3 Ho, and corners with 4 Ag (Ag–Se–Ag 96 to 126°) and 6 Ho. Through its 6 Se, Ho shares edges with 3 Ag and 4 Ho, and corners with 6 Ag and 4 Ho (Ho–Se–Ho 129 to 137°).", "The formation energy is relative to fcc Ag, hcp Ho (taken without spin, though weak 5d moments would lower that metal by about 20 meV per atom in r²SCAN with 4f frozen) and trigonal Se.", "The crystal lies 8 meV per atom above another structure of this formula, one built by analogy with a form of HoAgTe₂, in space group P-42_1m. That structure has a formation energy of −1.432 eV per atom and 24.2 Å³ per atom, and is listed with 8 atoms in its primitive cell. On its own mesh of k-points, that structure's gap is 1.4 eV in r²SCAN.", "The relaxed crystal is itself among the listed phases, one from the Materials Project, and the Materials Project or the COD lists a sample in its space group.", "No moments survive from a start with parallel spins.", "The band gap is direct, at Γ."]}, "run_times": {"relaxation_and_ground_state": ["Our DFT code, r²SCAN single point, 2 runs (16 atoms): 48 s (24 k-points, spin-polarised) and 51 s (96 k-points) on 4 vCPUs (AMD EPYC).", "Our DFT code, r²SCAN relaxation (16 atoms, 24 k-points, 6 steps): 59 s on 4 vCPUs (AMD EPYC).", "Our DFT code, r²SCAN single point with band energies (16 atoms, 24 k-points, bands at 72 k-points): 29 s on 16 vCPUs (AMD EPYC).", "Our DFT code, r²SCAN single point with band energies (16 atoms, 24 k-points, bands at 5 k-points): 27 s on 4 vCPUs (AMD EPYC).", "Together these used 20 vCPU-minutes."]}}